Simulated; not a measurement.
{"material": "amorphous SiO₂/largely crystalline HfO₂ with an oxide layer of 75% Na and 25% Mo", "family": "dipole layers between amorphous silica and largely crystalline hafnia", "design": {"dopant": "Na", "codopant": "Mo", "share": 25}, "added_cations_1e14_per_cm2": {"Mo": 1.81, "Na": 5.44}, "method": "Learned potentials made this structure. NEP89 quenched the two films, and PET-MAD relaxed them, and then, with every mass set to 25 u, melted the middle of the stack at 5000 K, held it at 3200 K for 4.5 ps, cooled it to 1400 K in 9 ps and then to 100 K, and relaxed it. r²SCAN at 500 eV (PAW, Γ point, dipole correction) then relaxed it for up to 12 steps, towards 0.12 eV/Å. Atoms tagged 0 stayed where the potentials put them, and those tagged 2 moved as one body. The undoped stacks' and crystalline oxides' values were calculated beforehand in the DFT code, with the same PAW files. A threshold shift is the vacuum step of a blank, which is the same stack with a layer of HfO₂, less this stack's.", "check_against_measurements": "This method missed its check: for six elements, differences between mean shifts were 0.32 V off, where 0.25 was allowed and predicting no change gives 0.44. That supports a large change's direction, and not its size. The other quantities are unchecked. No measured shift was compared for Mo. No measured shift was compared for Na.", "limits": "There is no silicon channel, gate metal or fixed charge, and the layer was put at the interface by hand. The potentials have no explicit long-range electrostatics. PET-MAD's energies favour large dipoles more than r²SCAN's do, so it probably exaggerates differences between layers. The slab's free faces can set its gap. The melt's height is fixed by an assumed volume for each oxide, which the added thickness mostly repeats.", "note": "This is one small glass. Its step scatters from glass to glass by 0.6 to 1.2 V, depending on the layer, so only the mean of many is a prediction. A state's shares are as the DFT code divides it among the atoms, and another division would give other shares.", "zero_of_the_shifts": "The blank only adds HfO₂ to HfO₂, which should shift nothing, yet its vacuum step lies 0.26 ± 0.05 V from that of the stack with no layer, for an unknown cause. So the zero of these shifts is unsure by about that much, and those from the blank were mostly more negative than the measured ones.", "threshold_shift_of_all_cells_V": {"mean": -1.388, "standard_error": 0.07, "cells": 127, "mean_from_the_stack_with_no_layer": -1.122}, "r2SCAN": {"vacuum_step_hafnia_less_silica_eV": 0.638, "slab_gap_eV": 1.376, "highest_filled_state_shares": {"Si": 0.0, "O": 0.93, "Hf": 0.05, "Na": 0.02, "Mo": 0.0}, "lowest_empty_state_shares": {"Si": 0.03, "O": 0.4, "Hf": 0.0, "Na": 0.01, "Mo": 0.57}, "threshold_shift_V": -2.117, "largest_force_left_eV_per_angstrom": 0.078, "dopants": {"Mo": {"effective_coordination_number": 4.25, "oxygen_bond_angstrom": 1.803, "share_of_its_oxygens_on_Si": 0.44, "share_of_its_oxygens_on_Hf": 0.22}, "Na": {"effective_coordination_number": 4.24, "oxygen_bond_angstrom": 2.357, "share_of_its_oxygens_on_Si": 0.61, "share_of_its_oxygens_on_Hf": 0.52}}, "Si_O_Si_bridges": 41, "oxygens_on_one_Si": 13, "O_O_bonds": 0}, "structure_from_the_learned_potentials": {"cell_angstrom": [10.5, 10.5, 29.0], "elements": "Si O Si O O O O O O Si O O Si O O O Si O O O Si O O O Si O O O O O Si O Si Si Si Si Si Si O O O O O Si Si O O O Si O O Si O Si Si O O Si O Si O O O O Si O O O O O Si O O Hf O O O O O O O O Hf Hf O Hf O O Hf O O O O O O O O O Hf Hf Hf Hf Hf Hf Hf O Hf O O O O O Hf Hf Hf Hf O O O Hf O O O Hf O O O Hf O O O O O Hf Hf O O O O Hf O Hf O O O Na O Na Mo Mo O O O Na O O Na Na O O Na", "tags": "00101001100001000111111100000101000011100011011011010110011001000110111021122122111211212121211222121211122111121121221122221122221212211212122111111111111111111", "positions_angstrom": [[4.132, 8.754, 6.056], [2.688, 8.373, 5.354], [0.924, 10.115, 15.407], [7.721, 10.191, 6.417], [8.58, 7.961, 12.314], [3.812, 10.216, 6.664], [1.936, 1.716, 6.175], [4.864, 1.596, 10.233], [0.906, 8.881, 16.512], [5.612, 3.394, 6.768], [0.353, 2.418, 8.264], [10.269, 0.332, 6.77], [8.254, 7.881, 8.592], [9.308, 2.964, 10.453], [8.756, 3.938, 8.027], [3.432, 5.638, 8.474], [9.342, 2.672, 8.858], [2.163, 4.161, 12.063], [9.292, 6.087, 13.993], [6.326, 3.649, 11.074], [4.241, 7.49, 11.333], [3.647, 3.613, 10.02], [8.472, 3.741, 13.047], [1.811, 5.875, 10.177], [0.407, 1.832, 6.726], [3.043, 1.366, 8.444], [9.001, 9.326, 8.574], [4.945, 4.82, 6.345], [0.233, 7.231, 5.676], [5.002, 0.644, 14.973], [9.237, 6.753, 6.114], [3.512, 7.896, 9.919], [8.638, 3.799, 6.4], [2.546, 6.866, 9.099], [3.883, 5.871, 6.919], [1.753, 7.31, 6.202], [2.926, 4.899, 10.895], [3.629, 6.32, 16.236], [2.186, 1.69, 11.067], [9.83, 2.774, 5.899], [2.514, 5.866, 6.024], [5.71, 3.415, 8.372], [0.242, 2.641, 12.602], [9.632, 3.62, 11.915], [7.04, 8.724, 6.198], [2.775, 2.198, 13.708], [10.115, 10.305, 14.551], [8.46, 1.379, 8.38], [5.444, 3.145, 9.936], [7.301, 4.806, 15.212], [4.424, 7.41, 6.944], [7.284, 7.204, 11.582], [5.634, 8.903, 5.394], [1.908, 2.585, 12.497], [7.949, 5.161, 13.805], [9.16, 6.843, 7.737], [8.917, 5.226, 5.686], [3.286, 1.895, 9.938], [5.809, 7.895, 11.465], [3.354, 1.25, 6.875], [6.888, 8.104, 7.72], [7.861, 7.208, 10.029], [7.098, 3.296, 6.103], [4.581, 2.198, 6.364], [8.854, 0.055, 7.53], [3.379, 8.228, 12.475], [2.197, 9.57, 14.425], [1.863, 7.658, 7.821], [7.122, 5.915, 12.559], [4.119, 5.858, 11.418], [2.552, 8.113, 13.854], [8.114, 7.74, 5.451], [9.164, 1.556, 23.592], [6.818, 1.602, 18.202], [7.936, 5.05, 20.034], [6.355, 1.553, 23.642], [9.165, 5.058, 23.589], [7.888, 8.459, 19.914], [1.425, 3.304, 21.83], [3.92, 8.554, 23.593], [5.164, 5.225, 18.933], [7.264, 0.263, 13.485], [1.48, 8.811, 18.45], [10.459, 10.303, 23.218], [1.126, 7.256, 13.567], [4.228, 3.376, 19.352], [3.915, 1.561, 23.587], [7.892, 3.435, 17.947], [7.792, 1.555, 22.119], [8.263, 1.568, 19.877], [3.956, 6.804, 21.633], [2.896, 10.317, 17.987], [9.171, 8.556, 23.592], [5.432, 1.655, 19.75], [10.295, 8.319, 19.401], [3.912, 5.058, 23.593], [6.354, 5.054, 23.643], [3.95, 3.311, 21.633], [6.472, 4.863, 17.19], [5.209, 6.805, 23.218], [6.677, 8.623, 18.093], [2.544, 5.056, 22.117], [9.19, 3.5, 19.525], [9.126, 6.579, 19.336], [3.922, 6.828, 19.432], [6.675, 3.305, 21.829], [10.462, 6.805, 23.214], [10.498, 5.059, 19.954], [8.028, 10.202, 18.018], [10.088, 5.911, 17.71], [0.253, 3.018, 18.321], [9.201, 3.304, 21.635], [1.326, 4.97, 18.331], [1.697, 1.579, 18.086], [7.792, 5.055, 22.118], [4.245, 10.38, 19.514], [9.204, 10.303, 21.634], [1.105, 5.055, 23.64], [0.307, 7.894, 11.142], [9.212, 10.084, 19.575], [1.105, 1.554, 23.646], [6.361, 8.556, 23.644], [6.678, 10.304, 21.826], [5.204, 3.305, 23.216], [5.543, 10.425, 17.875], [5.256, 8.47, 19.522], [6.68, 6.806, 21.832], [5.212, 10.303, 23.217], [1.428, 10.305, 21.83], [3.955, 10.302, 21.635], [4.172, 7.39, 17.379], [9.205, 6.806, 21.632], [2.835, 4.939, 19.963], [2.547, 8.556, 22.118], [2.541, 1.555, 22.119], [2.836, 1.577, 19.916], [2.791, 3.305, 17.903], [1.431, 6.807, 21.824], [7.436, 1.411, 16.097], [10.455, 3.304, 23.219], [0.461, 0.204, 18.92], [7.797, 8.555, 22.12], [1.112, 8.553, 23.641], [2.825, 8.752, 20.043], [5.448, 3.032, 17.595], [3.968, 9.494, 16.176], [7.373, 6.694, 17.851], [3.652, 3.091, 15.639], [6.645, 0.126, 15.129], [10.219, 6.904, 12.398], [3.437, 7.286, 14.896], [10.102, 5.221, 11.636], [2.211, 5.572, 16.471], [9.234, 10.178, 12.606], [2.009, 6.881, 18.674], [1.295, 1.025, 16.176], [0.081, 6.783, 15.785], [5.877, 2.088, 12.702], [4.82, 5.255, 16.04], [6.664, 8.983, 15.895], [9.609, 1.972, 15.16]]}, "structure_after_r2SCAN": {"cell_angstrom": [10.5, 10.5, 29.0], "elements": "Si O Si O O O O O O Si O O Si O O O Si O O O Si O O O Si O O O O O Si O Si Si Si Si Si Si O O O O O Si Si O O O Si O O Si O Si Si O O Si O Si O O O O Si O O O O O Si O O Hf O O O O O O O O Hf Hf O Hf O O Hf O O O O O O O O O Hf Hf Hf Hf Hf Hf Hf O Hf O O O O O Hf Hf Hf Hf O O O Hf O O O Hf O O O Hf O O O O O Hf Hf O O O O Hf O Hf O O O Na O Na Mo Mo O O O Na O O Na Na O O Na", "tags": "00101001100001000111111100000101000011100011011011010110011001000110111021122122111211212121211222121211122111121121221122221122221212211212122111111111111111111", "positions_angstrom": [[4.132, 8.754, 6.056], [2.688, 8.373, 5.354], [0.725, 10.104, 15.094], [7.721, 10.191, 6.417], [8.541, 8.009, 12.226], [3.812, 10.216, 6.664], [1.936, 1.716, 6.175], [4.824, 1.599, 10.226], [0.707, 8.849, 16.164], [5.612, 3.394, 6.768], [0.353, 2.418, 8.264], [10.269, 0.332, 6.77], [8.254, 7.881, 8.592], [9.327, 2.89, 10.446], [8.756, 3.938, 8.027], [3.432, 5.638, 8.474], [9.342, 2.672, 8.858], [2.222, 4.204, 12.079], [9.244, 6.072, 13.752], [6.322, 3.6, 11.103], [4.264, 7.567, 11.241], [3.662, 3.646, 10.017], [8.457, 3.738, 12.94], [1.844, 5.896, 10.198], [0.407, 1.832, 6.726], [3.043, 1.366, 8.444], [9.001, 9.326, 8.574], [4.945, 4.82, 6.345], [0.233, 7.231, 5.676], [4.842, 0.375, 14.549], [9.237, 6.753, 6.114], [3.56, 7.917, 9.805], [8.638, 3.799, 6.4], [2.546, 6.866, 9.099], [3.883, 5.871, 6.919], [1.753, 7.31, 6.202], [2.976, 4.942, 10.915], [3.527, 6.274, 15.912], [2.106, 1.758, 10.978], [9.83, 2.774, 5.899], [2.514, 5.866, 6.024], [5.71, 3.415, 8.372], [0.284, 2.704, 12.596], [9.652, 3.628, 11.872], [7.04, 8.724, 6.198], [2.939, 2.162, 13.507], [9.932, 10.287, 14.219], [8.46, 1.379, 8.38], [5.454, 3.132, 9.947], [7.236, 4.803, 15.031], [4.424, 7.41, 6.944], [7.252, 7.255, 11.529], [5.634, 8.903, 5.394], [1.924, 2.619, 12.44], [7.886, 5.143, 13.641], [9.16, 6.843, 7.737], [8.917, 5.226, 5.686], [3.264, 1.944, 9.916], [5.812, 7.999, 11.39], [3.354, 1.25, 6.875], [6.888, 8.104, 7.72], [7.816, 7.18, 9.978], [7.098, 3.296, 6.103], [4.581, 2.198, 6.364], [8.854, 0.055, 7.53], [3.348, 8.371, 12.278], [2.054, 9.625, 14.159], [1.863, 7.658, 7.821], [7.053, 5.932, 12.432], [4.158, 5.933, 11.385], [2.477, 8.188, 13.616], [8.114, 7.74, 5.451], [8.952, 1.478, 23.228], [6.603, 1.506, 17.842], [7.738, 4.957, 19.645], [6.143, 1.475, 23.278], [8.953, 4.98, 23.225], [7.684, 8.391, 19.551], [1.213, 3.226, 21.466], [3.708, 8.476, 23.229], [4.965, 5.148, 18.62], [7.095, 0.047, 13.118], [1.267, 8.751, 18.112], [10.247, 10.224, 22.854], [1.085, 7.31, 13.273], [4.02, 3.297, 19.027], [3.703, 1.482, 23.224], [7.717, 3.316, 17.569], [7.58, 1.477, 21.755], [8.048, 1.488, 19.507], [3.744, 6.725, 21.269], [2.682, 10.258, 17.64], [8.958, 8.478, 23.228], [5.224, 1.562, 19.39], [10.09, 8.255, 19.044], [3.7, 4.98, 23.229], [6.142, 4.976, 23.279], [3.738, 3.233, 21.269], [6.315, 4.797, 16.941], [4.997, 6.726, 22.854], [6.476, 8.534, 17.766], [2.331, 4.978, 21.753], [8.993, 3.416, 19.171], [8.93, 6.515, 18.978], [3.725, 6.763, 19.102], [6.463, 3.227, 21.465], [10.25, 6.727, 22.85], [10.304, 4.988, 19.58], [7.823, 10.126, 17.654], [9.912, 5.864, 17.344], [0.045, 2.96, 17.94], [8.989, 3.225, 21.271], [1.138, 4.908, 17.985], [1.492, 1.522, 17.764], [7.58, 4.977, 21.754], [4.042, 10.297, 19.166], [8.992, 10.225, 21.27], [0.893, 4.977, 23.276], [0.095, 7.753, 10.791], [8.997, 10.016, 19.221], [0.892, 1.476, 23.282], [6.149, 8.478, 23.28], [6.466, 10.226, 21.462], [4.992, 3.227, 22.852], [5.332, 10.328, 17.515], [5.058, 8.405, 19.204], [6.468, 6.728, 21.468], [5.0, 10.225, 22.853], [1.216, 10.227, 21.466], [3.742, 10.223, 21.271], [4.069, 7.324, 17.068], [8.992, 6.728, 21.268], [2.625, 4.873, 19.602], [2.335, 8.478, 21.754], [2.329, 1.477, 21.755], [2.629, 1.513, 19.563], [2.593, 3.242, 17.565], [1.219, 6.728, 21.46], [7.191, 1.295, 15.72], [10.243, 3.225, 22.855], [0.244, 0.147, 18.572], [7.584, 8.477, 21.756], [0.899, 8.475, 23.277], [2.617, 8.681, 19.676], [5.247, 2.966, 17.266], [3.824, 9.439, 15.919], [7.195, 6.622, 17.553], [3.578, 3.157, 15.467], [6.504, -0.068, 14.762], [10.151, 6.907, 12.205], [3.352, 7.312, 14.614], [10.105, 5.184, 11.481], [2.106, 5.523, 16.105], [9.106, 10.291, 12.263], [1.838, 6.825, 18.285], [1.064, 1.016, 15.849], [0.06, 6.743, 15.488], [5.204, 1.824, 12.703], [4.717, 5.213, 15.697], [6.527, 8.81, 15.558], [9.382, 1.942, 15.208]]}, "run_times": ["melt and quench of 2 cells with the learned potential PET-MAD, 64 runs (161 atoms): 1,928 to 7,036 s each on 4 vCPUs (AMD EPYC, Intel Xeon).", "r²SCAN relaxation, 127 runs (161 atoms): 103 to 718 s each on 16 vCPUs (AMD EPYC, Intel Xeon).", "HSE06 single point, 4 runs (161 atoms): 745 to 790 s each on 16 vCPUs (AMD EPYC, Intel Xeon)."]}